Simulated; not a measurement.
{"series": "The cleavage of bcc crystals on (1 1 0)", "what_changes": "the crystal", "about": "These values are gathered from the members' own records, and the series may have further members that aren't given here. A pair of members is compared in the methods that have both. The methods disagree on it if two put it in opposite orders, each by more than any stated margin, and it's otherwise too close to tell if one is within that margin. Signs are counted likewise. A percentage is null where the mean size is within the margin. Agreement between methods doesn't show that they're right.", "quantities": [{"quantity": "the lowest relaxed work of separation, in J/m²", "methods_and_checks": [{"for": ["V", "Nb", "Mo"], "about": "The work of separation is the energy to part the crystal at a cut, per unit area, and so is the sum of the two new faces' energies. The rigid one moves the two sides apart with no atom relaxed, and the traction is its slope with the opening. r²SCAN relaxed a member in VASP 6.6.1 (a patched build), and any other functional is a single point on its structures, strained to its own lattice but for HSE06 and r²SCAN+rVV10. The main method missed its check against published measurements, most of them taken from abstracts or at second hand: Griffith's toughness was off by 64% (1.3 MPa√m) at the median of 12 measured planes of metallic crystals, and too low in 9, as plastic flow adds to the real one, and the order was right in 60% of the pairs whose measurements differ by over 30%. The plane of lowest toughness was one that is seen to cleave most readily in 36 of 47 crystals."}, {"for": ["Fe"], "about": "The work of separation is the energy to part the crystal at a cut, per unit area, and so is the sum of the two new faces' energies. The rigid one moves the two sides apart with no atom relaxed, and the traction is its slope with the opening. PBEsol relaxed a member in VASP 6.6.1 (a patched build), and any other functional is a single point on its structures, strained to its own lattice but for HSE06 and r²SCAN+rVV10. The main method missed its check against published measurements, most of them taken from abstracts or at second hand: Griffith's toughness was off by 64% (1.3 MPa√m) at the median of 12 measured planes of metallic crystals, and too low in 9, as plastic flow adds to the real one, and the order was right in 60% of the pairs whose measurements differ by over 30%. The plane of lowest toughness was one that is seen to cleave most readily in 36 of 47 crystals."}], "members": [{"member": "V", "note": "From either of two starts, a single point for PBEsol's value kept under half the moments of the state that it repeats, so it may be another magnetic state's. From either of two starts, a single point for RPBE's value kept under half the moments of the state that it repeats, so it may be another magnetic state's. r²SCAN gave the host's atoms at the faces moments of up to 0.86 μB, though the crystal isn't a magnet. It tends to overstate metals' magnetism.", "r2SCAN": 5.26, "PBEsol": 5.36, "RPBE": 4.52, "r2SCAN+rVV10": 5.8}, {"member": "Fe", "PBEsol": 5.88, "r2SCAN": 5.08, "RPBE": 4.41, "r2SCAN+rVV10": 5.71}, {"member": "Nb", "r2SCAN": 4.43, "PBEsol": 4.62, "RPBE": 3.88, "r2SCAN+rVV10": 4.96}, {"member": "Mo", "r2SCAN": 6.02, "PBEsol": 6.24, "RPBE": 5.25, "r2SCAN+rVV10": 6.68}], "agreement": {"margin": 0.03, "all methods": {"on_each_member's_sign": {"agree": 4, "disagree": 0}, "on_each_pair's_order": {"agree": 5, "disagree": 1}}, "PBEsol against r2SCAN": {"on_each_member's_sign": {"agree": 4, "disagree": 0}, "on_each_pair's_order": {"agree": 5, "disagree": 1}, "mean_difference": 0.328, "mean_absolute_difference_as_percent_of_the_mean_size": 6.3, "mean_absolute_difference_in_changes_between_members_as_percent_of_their_mean_size": 43.0}, "RPBE against r2SCAN": {"on_each_member's_sign": {"agree": 4, "disagree": 0}, "on_each_pair's_order": {"agree": 6, "disagree": 0}, "mean_difference": -0.682, "mean_absolute_difference_as_percent_of_the_mean_size": 13.1, "mean_absolute_difference_in_changes_between_members_as_percent_of_their_mean_size": 14.7}, "r2SCAN+rVV10 against r2SCAN": {"on_each_member's_sign": {"agree": 4, "disagree": 0}, "on_each_pair's_order": {"agree": 6, "disagree": 0}, "mean_difference": 0.59, "mean_absolute_difference_as_percent_of_the_mean_size": 11.4, "mean_absolute_difference_in_changes_between_members_as_percent_of_their_mean_size": 9.7}}}, {"quantity": "the rigid work of separation, in J/m²", "methods_and_checks": [{"for": ["V", "Nb", "Mo"], "about": "The work of separation is the energy to part the crystal at a cut, per unit area, and so is the sum of the two new faces' energies. The rigid one moves the two sides apart with no atom relaxed, and the traction is its slope with the opening. r²SCAN relaxed a member in VASP 6.6.1 (a patched build), and any other functional is a single point on its structures, strained to its own lattice but for HSE06 and r²SCAN+rVV10. The main method missed its check against published measurements, most of them taken from abstracts or at second hand: Griffith's toughness was off by 64% (1.3 MPa√m) at the median of 12 measured planes of metallic crystals, and too low in 9, as plastic flow adds to the real one, and the order was right in 60% of the pairs whose measurements differ by over 30%. The plane of lowest toughness was one that is seen to cleave most readily in 36 of 47 crystals."}, {"for": ["Fe"], "about": "The work of separation is the energy to part the crystal at a cut, per unit area, and so is the sum of the two new faces' energies. The rigid one moves the two sides apart with no atom relaxed, and the traction is its slope with the opening. PBEsol relaxed a member in VASP 6.6.1 (a patched build), and any other functional is a single point on its structures, strained to its own lattice but for HSE06 and r²SCAN+rVV10. The main method missed its check against published measurements, most of them taken from abstracts or at second hand: Griffith's toughness was off by 64% (1.3 MPa√m) at the median of 12 measured planes of metallic crystals, and too low in 9, as plastic flow adds to the real one, and the order was right in 60% of the pairs whose measurements differ by over 30%. The plane of lowest toughness was one that is seen to cleave most readily in 36 of 47 crystals."}], "members": [{"member": "V", "note": "From either of two starts, a single point for PBEsol's value kept under half the moments of the state that it repeats, so it may be another magnetic state's. From either of two starts, a single point for RPBE's value kept under half the moments of the state that it repeats, so it may be another magnetic state's. r²SCAN gave the host's atoms at the faces moments of up to 0.86 μB, though the crystal isn't a magnet. It tends to overstate metals' magnetism.", "r2SCAN": 5.35, "PBEsol": 5.5, "RPBE": 4.66, "r2SCAN+rVV10": 5.92}, {"member": "Fe", "PBEsol": 5.89, "r2SCAN": 5.09, "RPBE": 4.41, "r2SCAN+rVV10": 5.72}, {"member": "Nb", "r2SCAN": 4.53, "PBEsol": 4.71, "RPBE": 3.98, "r2SCAN+rVV10": 5.07}, {"member": "Mo", "r2SCAN": 6.2, "PBEsol": 6.41, "RPBE": 5.42, "r2SCAN+rVV10": 6.87}], "agreement": {"margin": 0.03, "all methods": {"on_each_member's_sign": {"agree": 4, "disagree": 0}, "on_each_pair's_order": {"agree": 5, "disagree": 1}}, "PBEsol against r2SCAN": {"on_each_member's_sign": {"agree": 4, "disagree": 0}, "on_each_pair's_order": {"agree": 5, "disagree": 1}, "mean_difference": 0.335, "mean_absolute_difference_as_percent_of_the_mean_size": 6.3, "mean_absolute_difference_in_changes_between_members_as_percent_of_their_mean_size": 37.6}, "RPBE against r2SCAN": {"on_each_member's_sign": {"agree": 4, "disagree": 0}, "on_each_pair's_order": {"agree": 6, "disagree": 0}, "mean_difference": -0.675, "mean_absolute_difference_as_percent_of_the_mean_size": 12.8, "mean_absolute_difference_in_changes_between_members_as_percent_of_their_mean_size": 13.3}, "r2SCAN+rVV10 against r2SCAN": {"on_each_member's_sign": {"agree": 4, "disagree": 0}, "on_each_pair's_order": {"agree": 6, "disagree": 0}, "mean_difference": 0.603, "mean_absolute_difference_as_percent_of_the_mean_size": 11.4, "mean_absolute_difference_in_changes_between_members_as_percent_of_their_mean_size": 8.5}}}, {"quantity": "the peak of the rigid traction, in GPa", "methods_and_checks": [{"for": ["V", "Nb", "Mo"], "about": "The work of separation is the energy to part the crystal at a cut, per unit area, and so is the sum of the two new faces' energies. The rigid one moves the two sides apart with no atom relaxed, and the traction is its slope with the opening. r²SCAN relaxed a member in VASP 6.6.1 (a patched build), and any other functional is a single point on its structures, strained to its own lattice but for HSE06 and r²SCAN+rVV10. The main method missed its check against published measurements, most of them taken from abstracts or at second hand: Griffith's toughness was off by 64% (1.3 MPa√m) at the median of 12 measured planes of metallic crystals, and too low in 9, as plastic flow adds to the real one, and the order was right in 60% of the pairs whose measurements differ by over 30%. The plane of lowest toughness was one that is seen to cleave most readily in 36 of 47 crystals."}, {"for": ["Fe"], "about": "The work of separation is the energy to part the crystal at a cut, per unit area, and so is the sum of the two new faces' energies. The rigid one moves the two sides apart with no atom relaxed, and the traction is its slope with the opening. PBEsol relaxed a member in VASP 6.6.1 (a patched build), and any other functional is a single point on its structures, strained to its own lattice but for HSE06 and r²SCAN+rVV10. The main method missed its check against published measurements, most of them taken from abstracts or at second hand: Griffith's toughness was off by 64% (1.3 MPa√m) at the median of 12 measured planes of metallic crystals, and too low in 9, as plastic flow adds to the real one, and the order was right in 60% of the pairs whose measurements differ by over 30%. The plane of lowest toughness was one that is seen to cleave most readily in 36 of 47 crystals."}], "members": [{"member": "V", "note": "From either of two starts, a single point for PBEsol's value kept under half the moments of the state that it repeats, so it may be another magnetic state's. From either of two starts, a single point for RPBE's value kept under half the moments of the state that it repeats, so it may be another magnetic state's. r²SCAN gave the host's atoms at the faces moments of up to 0.86 μB, though the crystal isn't a magnet. It tends to overstate metals' magnetism.", "r2SCAN": 30.9, "PBEsol": 31.6, "RPBE": 27.2, "r2SCAN+rVV10": 32.3}, {"member": "Fe", "PBEsol": 40.1, "r2SCAN": 32.9, "RPBE": 30.0, "r2SCAN+rVV10": 34.8}, {"member": "Nb", "r2SCAN": 25.4, "PBEsol": 26.6, "RPBE": 22.9, "r2SCAN+rVV10": 26.8}, {"member": "Mo", "r2SCAN": 39.3, "PBEsol": 40.2, "RPBE": 35.0, "r2SCAN+rVV10": 41.0}], "agreement": {"margin": 0.3, "all methods": {"on_each_member's_sign": {"agree": 4, "disagree": 0}, "on_each_pair's_order": {"agree": 5, "disagree": 0, "too_close_to_tell": 1}}, "PBEsol against r2SCAN": {"on_each_member's_sign": {"agree": 4, "disagree": 0}, "on_each_pair's_order": {"agree": 5, "disagree": 0, "too_close_to_tell": 1}, "mean_difference": 2.5, "mean_absolute_difference_as_percent_of_the_mean_size": 7.8, "mean_absolute_difference_in_changes_between_members_as_percent_of_their_mean_size": 45.3}, "RPBE against r2SCAN": {"on_each_member's_sign": {"agree": 4, "disagree": 0}, "on_each_pair's_order": {"agree": 6, "disagree": 0}, "mean_difference": -3.35, "mean_absolute_difference_as_percent_of_the_mean_size": 10.4, "mean_absolute_difference_in_changes_between_members_as_percent_of_their_mean_size": 14.2}, "r2SCAN+rVV10 against r2SCAN": {"on_each_member's_sign": {"agree": 4, "disagree": 0}, "on_each_pair's_order": {"agree": 6, "disagree": 0}, "mean_difference": 1.6, "mean_absolute_difference_as_percent_of_the_mean_size": 5.0, "mean_absolute_difference_in_changes_between_members_as_percent_of_their_mean_size": 4.1}}}, {"quantity": "Griffith's toughness at its least, in MPa√m", "methods_and_checks": [{"for": ["V", "Nb", "Mo"], "about": "The work of separation is the energy to part the crystal at a cut, per unit area, and so is the sum of the two new faces' energies. The rigid one moves the two sides apart with no atom relaxed, and the traction is its slope with the opening. r²SCAN relaxed a member in VASP 6.6.1 (a patched build), and any other functional is a single point on its structures, strained to its own lattice but for HSE06 and r²SCAN+rVV10. The main method missed its check against published measurements, most of them taken from abstracts or at second hand: Griffith's toughness was off by 64% (1.3 MPa√m) at the median of 12 measured planes of metallic crystals, and too low in 9, as plastic flow adds to the real one, and the order was right in 60% of the pairs whose measurements differ by over 30%. The plane of lowest toughness was one that is seen to cleave most readily in 36 of 47 crystals."}, {"for": ["Fe"], "about": "The work of separation is the energy to part the crystal at a cut, per unit area, and so is the sum of the two new faces' energies. The rigid one moves the two sides apart with no atom relaxed, and the traction is its slope with the opening. PBEsol relaxed a member in VASP 6.6.1 (a patched build), and any other functional is a single point on its structures, strained to its own lattice but for HSE06 and r²SCAN+rVV10. The main method missed its check against published measurements, most of them taken from abstracts or at second hand: Griffith's toughness was off by 64% (1.3 MPa√m) at the median of 12 measured planes of metallic crystals, and too low in 9, as plastic flow adds to the real one, and the order was right in 60% of the pairs whose measurements differ by over 30%. The plane of lowest toughness was one that is seen to cleave most readily in 36 of 47 crystals."}], "members": [{"member": "V", "note": "From either of two starts, a single point for PBEsol's value kept under half the moments of the state that it repeats, so it may be another magnetic state's. From either of two starts, a single point for RPBE's value kept under half the moments of the state that it repeats, so it may be another magnetic state's. r²SCAN gave the host's atoms at the faces moments of up to 0.86 μB, though the crystal isn't a magnet. It tends to overstate metals' magnetism.", "r2SCAN": 0.65}, {"member": "Fe", "PBEsol": 1.3}, {"member": "Nb", "r2SCAN": 0.56}, {"member": "Mo", "r2SCAN": 1.42}]}]}